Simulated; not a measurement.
{"formula": "Mn3Sb4(N2H4)2(OH)2S8", "space_group": "P-1", "property": "Bader charges", "method": {"name": "r²SCAN+rVV10, with Bader's analysis of the density", "program": "our DFT code", "known_error": "In our tests on over 100 crystals, our DFT code's and VASP's mean charges of an element differed by 0.01 e in the median, and by about 0.3 e at most, in perchlorates, where our DFT code's match a calculation with all the electrons."}, "notes": ["Sites are numbered by element in the order of the structure's list, and are given only where an element's atoms differ by 0.05 e or more.", "A Bader charge is not an oxidation state: in a salt it's usually smaller, and in an alloy it also counts how the atoms share the space.", "Our own script averages the atoms' charges, and gives any maximum of the density on a bond between two like atoms of a non-metal or metalloid to those atoms.", "The values leave out spin–orbit coupling.", "The remaining notes are on the crystal's structure and ground state.", "Without a U, the gap in r²SCAN+rVV10 of a compound with moments on an open d shell can be several times too narrow.", "r²SCAN+rVV10 can choose the wrong magnetic order, or give one to a crystal that really has none."], "structure": {"cell": {"a": 6.058, "b": 6.287, "c": 12.287, "alpha": 80.98, "beta": 90.21, "gamma": 82.8}, "sites": [["Mn", "1a", 0, 0, 0], ["Mn", "2i", 0.0584, 0.4711, 0.1297], ["Sb", "2i", 0.1604, 0.2267, 0.4603], ["Sb", "2i", 0.3616, 0.7349, 0.3012], ["O", "2i", 0.1343, 0.2992, 0.9957], ["N", "2i", 0.1995, 0.9309, 0.8525], ["N", "2i", 0.2423, 0.7044, 0.8408], ["H", "2i", 0.1139, 0.0085, 0.7827], ["H", "2i", 0.3142, 0.6947, 0.7661], ["H", "2i", 0.2916, 0.2787, 0.9777], ["H", "2i", 0.3476, 0.9939, 0.8523], ["H", "2i", 0.3606, 0.6325, 0.899], ["S", "2i", 0.0094, 0.3798, 0.6865], ["S", "2i", 0.2325, 0.8236, 0.5526], ["S", "2i", 0.2702, 0.1354, 0.2717], ["S", "2i", 0.3565, 0.7327, 0.1016]], "relaxed_in": "r²SCAN+rVV10", "starting_structure": "a calculated one from the Materials Cloud three-dimensional crystals database, as copied in the data set Massive Atomic Diversity"}, "values": {"mean_charges_e": {"Mn": 1.43, "Sb": 1.22, "O": -1.34, "N": -0.81, "H": 0.44, "S": -0.96}, "charges_of_unlike_sites_e": {"Sb1": 1.25, "Sb2": 1.19, "H1": 0.43, "H2": 0.41, "H3": 0.58, "H4": 0.39, "H5": 0.41, "S1": -0.95, "S2": -0.89, "S3": -0.92, "S4": -1.07}, "mean_basin_volumes_Å3": {"Mn": 11.1, "Sb": 24.4, "O": 14.6, "N": 11.6, "H": 3.1, "S": 27.6}}, "ground_state": {"method": "r²SCAN+rVV10", "program": "our DFT code", "energy_above_hull_meV_per_atom": 72, "magnetic_order": "antiferromagnetic"}, "run_times": {"this_property": ["Our DFT code, r²SCAN+rVV10 single point with Bader charges (62 atoms, 48 k-points, spin-polarised): 2.6 min on 16 vCPUs (AMD EPYC)."]}}